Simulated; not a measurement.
{"formula": "Sc8P3Te3S", "space_group": "R-3m", "property": "optical response and colour of a metal", "method": {"name": "r²SCAN", "program": "dft", "known_error": "In our tests on 21 metals, its reflectance near 633 nm missed the measured one by 4 percentage points in the median, but by 19 to 28 in copper, TiN and AuAl₂, and in an earlier test by 38 in VN."}, "notes": ["The spectrum is that of independent particles, without local fields or spin–orbit coupling. The free electrons' damping isn't calculated, but taken as 0.1 eV. The transitions between bands are smeared by 0.1 eV, and their lifetimes, which would smooth peaks and dips, are left out.", "A reflectance is a flat surface's at normal incidence, and the colour is that of its mirror reflection in daylight. They and ε are means over polarisations. The film is free-standing and has that mean ε, and the sunlight is AM1.5G. The sphere is far smaller than the wavelength, and a value for a range is a mean over photon energy. The dip is the lowest clear local minimum from 390 to 750 nm, and its place is only rough.", "The lowest plasmon is taken as the first energy at which ε₁ rises through zero with an ε₂ under 2, or under 5 if that zero is sharp. The strongest peak of energy loss can lie far higher. Over 8 eV ε₁ often grazes zero, so the plasmon can be many eV wide, and another zero could have counted. Its energy hasn't been tested against measurement."], "values": {"unscreened_plasma_energy_of_free_electrons_eV": 2.35, "least_unscreened_plasma_energy_over_polarisations_eV": 1.38, "polarisation_of_plasmon_and_onset": "across c", "lowest_plasmon_eV": 17.11, "interband_onset_eV": null, "reflectance_percent": {"450 nm": 32, "550 nm": 33, "633 nm": 34, "650 nm": 35}, "permittivity_at_633_nm": {"ε1": 5.0, "ε2": 8.8}, "dip_in_reflectance": {"wavelength_nm": 480, "reflectance_percent": 31}, "interband_ε2": {"0.5 eV": 35, "0.75 eV": 17, "1 eV": 12, "1.25 eV": 9.4, "1.5 eV": 8.0, "2 eV": 8.7, "3 eV": 8.9, "5 eV": 8.5}, "colour_CIELAB": {"L*": 64, "a*": 1, "b*": 1, "C*": 1}, "sunlight_absorbed_by_an_opaque_piece_percent": 58, "daylight_through_a_10_nm_film_percent": 45, "width_of_hyperbolic_range_eV": 0.0, "absorption_of_a_small_sphere_in_water_um2_per_um3": {"400 to 700 nm": 16, "700 to 1350 nm": 11}, "mean_interband_ε2_from_800_to_2500_nm": 14}, "structure": {"cell": {"a": 7.681, "c": 19.747}, "sites": [["Sc", "6c", 0, 0, 0.2339], ["Sc", "18h", 0.1644, 0.8356, 0.0968], ["P", "9d", 0.5, 0, 0.5], ["Te", "9e", 0.5, 0, 0], ["S", "3b", 0, 0, 0.5]], "relaxed_in": "r²SCAN", "starting_structure": "a calculated one from the Alexandria database"}, "ground_state": {"method": "r²SCAN", "program": "dft", "energy_above_hull_meV_per_atom": 81, "magnetic_order": "none"}, "notes_on_the_results": {"notes": ["The free electrons' plasma energy is 2.35 eV (2.7 across c and 1.4 along c). The plasmon is given for light polarised across c, where the crystal conducts best. That polarisation's ε₁ first rises through zero at 1.51 eV, but with an ε₂ of 7.1 that is too damped to count as a plasmon. The lowest zero that is sharp, or has little loss, is the plasmon at 17.11 eV.", "For light polarised across c, the ε₂ of the transitions between bands is already over 1 at 0.3 eV, the lowest energy that is looked at, so no onset is given. A clear window, in which it stays under 1 just above the plasmon, is looked for only where the plasmon lies under 5 eV.", "At 633 nm, depending on the polarisation, it reflects 32% across c and 40% along c, a contrast of 8 points.", "Between 0.5 and 5 eV, a small sphere of it in water absorbs with its most prominent peak at 1.40 eV, where its cross-section for each volume is 16 μm² per μm³ and ε is −1.9 + 7.1i for the polarisation that absorbs most. By 5 eV that cross-section has risen further, to 51. The sphere's plasmon needs ε₁ near −3.5 and a small ε₂.", "From 0.54 eV to 1.51 eV, ε₁ is negative for one polarisation and positive for another, and that is the widest of several such stretches. But to count as hyperbolic it has to be larger in size than ε₂ in both, and no such range is 0.05 eV wide. Within that stretch it comes nearest at 1.08 eV, where ε is −9.8 + 11i across c and 10 + 12i along c."]}, "run_times": {"this_property": ["r²SCAN single point with independent-particle optics (15 atoms, 6×6×6 k-mesh, 214 bands, k·p interpolation between the k-points): 88 s on 4 vCPUs (AMD EPYC)."]}}